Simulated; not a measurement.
{"series": "Core levels after adsorption of compounds of Ti on amorphous SiO₂ with 4.1 OH per nm²", "what_changes": "the ligands", "about": "These values are gathered from the members' own records, and the series may have further members that aren't given here. A pair of members is compared in the methods that have both. The methods disagree on it if two put it in opposite orders, each by more than any stated margin, and it's otherwise too close to tell if one is within that margin. Signs are counted likewise. A percentage is null where the mean size is within the margin. Agreement between methods doesn't show that they're right.", "quantities": [{"quantity": "Ti 2p3/2 binding energy from the clean face's vacuum level, in eV", "methods_and_checks": ["Plane-wave PAW DFT in VASP 6.6.1, as the difference of total energies with and without a core hole, corrected on a surface for the hole's periodic images. Each functional takes the same structure, which r²SCAN+rVV10 in our DFT code relaxed, mostly from a learned potential's proposal. Each element's binding energies are tied to one measured line, so the functionals' agreement on their size shows little, and it's their changes between members that test them. The runs have a frozen core, and on our test molecules r²SCAN's 2p shifts of Al, Si, P and S were on average 6 to 7% larger than all-electron PySCF's, by up to 0.6 eV, and some metals' were off by as large a share or more. A small shift whose initial- and final-state parts nearly cancel can be off by a larger one. A member with unlike atoms of an element gives the sort that its note names. Unless the quantity names an element, that atom can be of another element from one member to the next, as the one that binds comes first. Outside metals each face has its own zero, its vacuum level, so a change of binding energy between faces includes that of their potentials, and spectra wouldn't show it as it stands. Members can differ in their site and coverage, and their own records have the known errors."], "members": [{"member": "TiF4", "note": "2p3/2 of Ti in TiF4, bonded to 4 F, and to 2 O of the surface; its own record has a doubt; its sort is unchecked against measurements. Its energy was slow to settle, probably as electrons drifted into a level that the hole pulls down, so every functional's value may include some or all of that transfer. Its values, but for PBEsol's, are from a second start, which stops sooner, with less transfer of electrons, and where a transfer is real the first may be the better.", "r²SCAN": 465.51, "HSE06": 465.86, "PBEsol": 465.0}, {"member": "TiBr4", "note": "2p3/2 of Ti in TiBr4 (which has no bond to the surface), bonded to 4 Br; its sort is unchecked against measurements", "r²SCAN": 463.5, "HSE06": 463.48, "PBEsol": 463.05}, {"member": "TiI4", "note": "", "r²SCAN": 462.46, "HSE06": 462.47, "PBEsol": 462.06}, {"member": "Ti(OMe)4", "note": "2p3/2 of Ti in Ti(OMe)4, bonded to 4 O, and to O of the surface; its sort is unchecked against measurements", "r²SCAN": 463.3, "HSE06": 463.49, "PBEsol": 462.9}], "agreement": {"margin": 0.1, "all methods": {"on_each_member's_sign": {"agree": 4, "disagree": 0}, "on_each_pair's_order": {"agree": 5, "disagree": 0, "too_close_to_tell": 1}}, "HSE06 against r²SCAN": {"on_each_member's_sign": {"agree": 4, "disagree": 0}, "on_each_pair's_order": {"agree": 5, "disagree": 0, "too_close_to_tell": 1}, "mean_difference": 0.133, "mean_absolute_difference_as_percent_of_the_mean_size": 0.0, "mean_absolute_difference_in_changes_between_members_as_percent_of_their_mean_size": 13.8}, "PBEsol against r²SCAN": {"on_each_member's_sign": {"agree": 4, "disagree": 0}, "on_each_pair's_order": {"agree": 6, "disagree": 0}, "mean_difference": -0.44, "mean_absolute_difference_as_percent_of_the_mean_size": 0.1, "mean_absolute_difference_in_changes_between_members_as_percent_of_their_mean_size": 4.1}}}, {"quantity": "shift of the named atom's line from the free molecule's, in eV", "methods_and_checks": ["Plane-wave PAW DFT in VASP 6.6.1, as the difference of total energies with and without a core hole, corrected on a surface for the hole's periodic images. Each functional takes the same structure, which r²SCAN+rVV10 in our DFT code relaxed, mostly from a learned potential's proposal. Each element's binding energies are tied to one measured line, so the functionals' agreement on their size shows little, and it's their changes between members that test them. The runs have a frozen core, and on our test molecules r²SCAN's 2p shifts of Al, Si, P and S were on average 6 to 7% larger than all-electron PySCF's, by up to 0.6 eV, and some metals' were off by as large a share or more. A small shift whose initial- and final-state parts nearly cancel can be off by a larger one. A member with unlike atoms of an element gives the sort that its note names. Unless the quantity names an element, that atom can be of another element from one member to the next, as the one that binds comes first. Outside metals each face has its own zero, its vacuum level, so a change of binding energy between faces includes that of their potentials, and spectra wouldn't show it as it stands. Members can differ in their site and coverage, and their own records have the known errors."], "members": [{"member": "TiF4", "note": "2p3/2 of Ti in TiF4, bonded to 4 F, and to 2 O of the surface; counted from free TiF4's Ti bonded to 4 F; its own record has a doubt; its sort is unchecked against measurements. Its energy was slow to settle, probably as electrons drifted into a level that the hole pulls down, so every functional's value may include some or all of that transfer. Its values, but for PBEsol's, are from a second start, which stops sooner, with less transfer of electrons, and where a transfer is real the first may be the better.", "r²SCAN": -1.86, "HSE06": -1.78, "PBEsol": -1.94}, {"member": "TiBr4", "note": "2p3/2 of Ti in TiBr4 (which has no bond to the surface), bonded to 4 Br; counted from free TiBr4's Ti bonded to 4 Br; its sort is unchecked against measurements", "r²SCAN": -0.64, "HSE06": -0.61, "PBEsol": -0.7}, {"member": "TiI4", "note": "", "r²SCAN": -0.68, "HSE06": -0.61, "PBEsol": -0.76}, {"member": "Ti(OMe)4", "note": "2p3/2 of Ti in Ti(OMe)4, bonded to 4 O, and to O of the surface; counted from free Ti(OMe)4's Ti bonded to 4 O; its sort is unchecked against measurements", "r²SCAN": 0.65, "HSE06": 0.67, "PBEsol": 0.59}], "agreement": {"margin": 0.1, "all methods": {"on_each_member's_sign": {"agree": 4, "disagree": 0}, "on_each_pair's_order": {"agree": 5, "disagree": 0, "too_close_to_tell": 1}}, "HSE06 against r²SCAN": {"on_each_member's_sign": {"agree": 4, "disagree": 0}, "on_each_pair's_order": {"agree": 5, "disagree": 0, "too_close_to_tell": 1}, "mean_difference": 0.05, "mean_absolute_difference_as_percent_of_the_mean_size": 5.2, "mean_absolute_difference_in_changes_between_members_as_percent_of_their_mean_size": 2.9}, "PBEsol against r²SCAN": {"on_each_member's_sign": {"agree": 4, "disagree": 0}, "on_each_pair's_order": {"agree": 5, "disagree": 0, "too_close_to_tell": 1}, "mean_difference": -0.07, "mean_absolute_difference_as_percent_of_the_mean_size": 7.3, "mean_absolute_difference_in_changes_between_members_as_percent_of_their_mean_size": 1.1}}}, {"quantity": "shift from the substrate's own line, of a surface atom that the species has changed, in eV", "methods_and_checks": ["Plane-wave PAW DFT in VASP 6.6.1, as the difference of total energies with and without a core hole, corrected on a surface for the hole's periodic images. Each functional takes the same structure, which r²SCAN+rVV10 in our DFT code relaxed, mostly from a learned potential's proposal. Each element's binding energies are tied to one measured line, so the functionals' agreement on their size shows little, and it's their changes between members that test them. The runs have a frozen core, and on our test molecules r²SCAN's 2p shifts of Al, Si, P and S were on average 6 to 7% larger than all-electron PySCF's, by up to 0.6 eV, and some metals' were off by as large a share or more. A small shift whose initial- and final-state parts nearly cancel can be off by a larger one. A member with unlike atoms of an element gives the sort that its note names. Unless the quantity names an element, that atom can be of another element from one member to the next, as the one that binds comes first. Outside metals each face has its own zero, its vacuum level, so a change of binding energy between faces includes that of their potentials, and spectra wouldn't show it as it stands. Members can differ in their site and coverage, and their own records have the known errors."], "members": [{"member": "TiF4", "note": "1s of surface O bonded to H and Si, and to Ti of the species; the mean of 1 at 0.35 and 1 at 1.33 in r²SCAN; its sort is unchecked against measurements", "r²SCAN": 0.84, "HSE06": 0.9, "PBEsol": 0.78}, {"member": "TiI4", "note": "1s of surface O bonded to H and Si, and to Ti of the species; its sort is unchecked against measurements", "r²SCAN": 0.13, "HSE06": 0.19, "PBEsol": 0.08}, {"member": "Ti(OMe)4", "note": "2p3/2 of surface Si bonded to 4 O, and to O of the species; its sort is unchecked against measurements", "r²SCAN": 0.19, "HSE06": 0.22, "PBEsol": 0.17}], "agreement": {"margin": 0.1, "all methods": {"on_each_member's_sign": {"agree": 2, "disagree": 0, "too_close_to_tell": 1}, "on_each_pair's_order": {"agree": 2, "disagree": 0, "too_close_to_tell": 1}}, "HSE06 against r²SCAN": {"on_each_member's_sign": {"agree": 3, "disagree": 0}, "on_each_pair's_order": {"agree": 2, "disagree": 0, "too_close_to_tell": 1}, "mean_difference": 0.05, "mean_absolute_difference_as_percent_of_the_mean_size": 12.9, "mean_absolute_difference_in_changes_between_members_as_percent_of_their_mean_size": 4.2}, "PBEsol against r²SCAN": {"on_each_member's_sign": {"agree": 2, "disagree": 0, "too_close_to_tell": 1}, "on_each_pair's_order": {"agree": 2, "disagree": 0, "too_close_to_tell": 1}, "mean_difference": -0.0433, "mean_absolute_difference_as_percent_of_the_mean_size": 11.2, "mean_absolute_difference_in_changes_between_members_as_percent_of_their_mean_size": 5.6}}}]}